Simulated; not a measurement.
{"formula": "CaZrN2", "space_group": "R-3m", "property": "electronic permittivity and Born charges", "method": {"name": "HSE06 perturbation theory, with the ions held, on the structure from r²SCAN", "program": "dft", "known_error": "In our tests of HSE06 on 19 crystals without moments, the electronic permittivity was typically 2% from the measured one, and at worst 35% too low."}, "notes": ["The indices and the reflectance, at normal incidence, hold well below the gap and above the vibrations, and the polarisability is by Clausius and Mossotti's relation. A single permittivity is a mean over directions, and the single index and the reflectance follow from the mean electronic permittivity. The principal indices are listed lowest first, and the birefringence is their spread.", "Tensors have x along a and y in the plane of a and b, and a Born tensor is that of the atom at its site's listed position, with a row for each direction of the field.", "The structure's stability wasn't tested in HSE06."], "caution": "Some of these results are doubtful; see the notes after them.", "structure": {"cell": {"a": 3.31, "c": 16.788}, "sites": [["Ca", "3a", 0, 0, 0], ["Zr", "3b", 0, 0, 0.5], ["N", "6c", 0, 0, 0.2383]], "relaxed_in": "r²SCAN", "starting_structure": "a calculated one from the Materials Project"}, "values": {"electronic_permittivity": 7.53, "refractive_index": 2.74, "principal_refractive_indices": [2.556, 2.834, 2.834], "birefringence": 0.278, "reflectance_below_the_gap": 0.217, "electronic_polarisability_Å3_per_formula_unit": 8.69, "electronic_permittivity_tensor": [[8.03, 0, 0], [0, 8.03, 0], [0, 0, 6.53]], "born_charges_e": [{"site": "Ca", "mean": 2.59, "tensor": [[2.19, 0, 0], [0, 2.19, 0], [0, 0, 3.39]]}, {"site": "Zr", "mean": 5.29, "tensor": [[6.25, 0, 0], [0, 6.25, 0], [0, 0, 3.36]]}, {"site": "N", "mean": -3.94, "tensor": [[-4.22, 0, 0], [0, -4.22, 0], [0, 0, -3.38]]}]}, "ground_state": {"method": "r²SCAN", "program": "dft", "energy_above_hull_meV_per_atom": 0, "magnetic_order": "none"}, "notes_on_the_results": {"notes": ["Where the gap without exact exchange is narrow or closed, as it is here, HSE06's electronic permittivity can be far off.", "The remaining notes are on the crystal's structure and ground state.", "At its size, the gap in r²SCAN is typically 20 to 40% too narrow, by our tests, and can be under half the real one."]}, "run_times": {"this_property": ["HSE06 single point (4 atoms, 196 k-points): 7 s on 16 vCPUs (AMD EPYC).", "HSE06 DFPT permittivity and Born charges with their ground state (4 atoms, 196 k-points, 1,728-point k-mesh for the field's response in a reduced basis, 4,224-point k-mesh for the sum of the electric susceptibility, 4×4×4 k-mesh for the exact exchange in that response): 5.2 min on 32 vCPUs (AMD EPYC).", "Together these used 2.8 vCPU-hours."]}}